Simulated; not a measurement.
{"material": "amorphous Ti₀.₉B₀.₁O₁.₄₂N₀.₃₅ on GaN", "family": "amorphous insulators on GaN and silicon carbide", "design": {"channel": "GaN", "host": "Ti", "guest": "B", "share": 0.1, "nitrogen": 0.2}, "what": "one cell of amorphous Ti₀.₉B₀.₁O₁.₄₂N₀.₃₅", "formula": "Ti35B4N14O55", "method": "Quenched from the melt with the learned potential PET-MAD, which also gave the vibrations, and relaxed with its cell in r²SCAN (our DFT code). The gap with vibrations is from one snapshot, so its difference from the gap at rest is noisy. A gap is at Γ. It passes over one filled level for every 20 anions, and up to as many empty ones that are spread over fewer than ten atoms. The optical permittivity is from r²SCAN in VASP.", "check_against_measurements": {"summary": "Barriers for holes were compared with 18 photoemission values from three groups, mostly of simple oxides on GaN. A change of insulator within one group's values was 0.63 eV off, against 1.03 eV for predicting no change, but among the metal oxides alone it was hardly better than predicting no change. Barriers for electrons failed the same check (1.6 eV off, no better than no change), and oxynitrides, the interface's own dipole and the other properties are unchecked.", "properties": {"barrier for holes": {"bar": "missed, with an error in a change of 0.63 eV, where 0.5 was allowed and predicting no change gives 1.03", "least_change_taken_as_resolved": "0.65 eV"}}, "failed": {"barrier for electrons": "an error in a change of 1.63 eV, against a bar of 0.50 and 1.60 for predicting no change"}}, "known_limit": "Against 12 measured cases on GaN and SiC, ten of this method's conduction edges were within about 0.8 eV, as often high as low. MgO's was about 3 eV too low, and that of an oxide of Al and Ti 1.5 eV too high. So a change in the barrier for electrons between insulators was no better than predicting none.", "caveats": ["By our own rule, a cell is partly crystallised if its cations' strongest Bragg peak is over half a perfect crystal's. Glassy ones have 0.15 to 0.4 of it, and some lie between.", "The hybrid's gaps of these glasses can miss those of real films by about 2 eV either way. Silica's is 9.9 eV against a measured 8.9 (Afanas'ev and Stesmans, 2000), and MgO's barriers on GaN are 2.3 eV for holes and 0.1 for electrons, against a measured 1.2 and 2.8 (Supardan and colleagues, 2019)."], "quench_ps": 14.4, "partly_crystallised": false, "gap_ev": {"r2scan": 2.669, "hse06": 3.658, "dielectric_dependent_pbe0": 3.874, "dielectric_dependent_pbe0_with_vibrations": 3.527}, "cations": {"B": {"anions_around": 3.0, "median_bond_angstrom": 1.381}, "Ti": {"anions_around": 5.371, "median_bond_angstrom": 1.932}}, "largest_force_left_ev_angstrom": 0.054, "structure_from_learned_potential": {"lattice_angstrom": [[11.151, 0.0, 0.0], [0.0, 11.151, 0.0], [0.0, 0.0, 11.151]], "sites_fractional": [["O", 0.0923, 0.0024, 0.1412], ["Ti", 0.3643, 0.1924, 0.6925], ["O", 0.4875, 0.0282, 0.3464], ["O", 0.6069, 0.4655, 0.4535], ["Ti", 0.73, 0.6552, 0.0022], ["Ti", 0.3267, 0.9468, 0.3721], ["O", 0.0826, 0.3431, 0.224], ["O", 0.0697, 0.5278, 0.6071], ["Ti", 0.004, 0.7895, 0.9506], ["O", 0.4973, 0.7313, 0.7147], ["O", 0.2441, 0.6546, 0.9367], ["Ti", 0.6285, 0.6498, 0.759], ["Ti", 0.2352, 0.9589, 0.6127], ["O", 0.5869, 0.9816, 0.596], ["O", 0.9546, 0.1952, 0.5521], ["O", 0.1009, 0.381, 0.9456], ["Ti", 0.2961, 0.2803, 0.4374], ["Ti", 0.9998, 0.9069, 0.4285], ["N", 0.6763, 0.7654, 0.8955], ["N", 0.3457, 0.123, 0.5306], ["O", 0.7672, 0.1452, 0.7138], ["O", 0.2849, 0.0464, 0.2257], ["O", 0.3001, 0.3916, 0.3133], ["O", 0.2335, 0.5592, 0.754], ["O", 0.821, 0.1306, 0.9846], ["Ti", 0.5909, 0.3534, 0.302], ["Ti", 0.815, 0.7515, 0.5251], ["O", 0.2987, 0.8294, 0.2663], ["N", 0.9902, 0.5574, 0.2446], ["O", 0.9058, 0.6562, 0.0084], ["N", 0.1175, 0.7559, 0.0815], ["O", 0.9382, 0.8044, 0.3155], ["O", 0.8563, 0.3524, 0.8232], ["Ti", 0.9595, 0.2998, 0.9578], ["Ti", 0.5792, 0.025, 0.1959], ["Ti", 0.1779, 0.4835, 0.2556], ["O", 0.5672, 0.8592, 0.1941], ["N", 0.152, 0.3335, 0.5104], ["O", 0.1904, 0.817, 0.6774], ["O", 0.8371, 0.6036, 0.45], ["Ti", 0.502, 0.4414, 0.0166], ["O", 0.9002, 0.2394, 0.296], ["Ti", 0.2342, 0.9111, 0.1339], ["O", 0.746, 0.9221, 0.7623], ["O", 0.6984, 0.7974, 0.4232], ["N", 0.3617, 0.3695, 0.5972], ["O", 0.7655, 0.6949, 0.1734], ["O", 0.1389, 0.0764, 0.6836], ["Ti", 0.5249, 0.3726, 0.5761], ["B", 0.6611, 0.8814, 0.84], ["O", 0.7113, 0.116, 0.4716], ["Ti", 0.0192, 0.5744, 0.448], ["Ti", 0.0314, 0.2526, 0.4191], ["Ti", 0.7971, 0.1134, 0.3328], ["N", 0.4982, 0.2725, 0.421], ["O", 0.9489, 0.0435, 0.3698], ["Ti", 0.467, 0.888, 0.6648], ["Ti", 0.5142, 0.1176, 0.4872], ["O", 0.1616, 0.9438, 0.4516], ["Ti", 0.4463, 0.0418, 0.9321], ["N", 0.5633, 0.0947, 0.0424], ["O", 0.7526, 0.4161, 0.3014], ["Ti", 0.7479, 0.0125, 0.623], ["Ti", 0.9108, 0.396, 0.2204], ["O", 0.0044, 0.7089, 0.8009], ["N", 0.2067, 0.2731, 0.7534], ["O", 0.8715, 0.9156, 0.5507], ["Ti", 0.7008, 0.2201, 0.0479], ["Ti", 0.6973, 0.4018, 0.8091], ["O", 0.7395, 0.6912, 0.6509], ["O", 0.7347, 0.5477, 0.8653], ["B", 0.1145, 0.1785, 0.7431], ["O", 0.3349, 0.9484, 0.0092], ["O", 0.0047, 0.199, 0.7942], ["O", 0.6654, 0.2086, 0.23], ["Ti", 0.9474, 0.6988, 0.1758], ["Ti", 0.7102, 0.8252, 0.2612], ["Ti", 0.9588, 0.0235, 0.0221], ["B", 0.1997, 0.6577, 0.0525], ["Ti", 0.8773, 0.2527, 0.6823], ["Ti", 0.2046, 0.4116, 0.6457], ["O", 0.3847, 0.1877, 0.871], ["O", 0.3621, 0.0024, 0.7349], ["N", 0.6192, 0.3339, 0.9424], ["O", 0.552, 0.9402, 0.8431], ["Ti", 0.103, 0.6798, 0.685], ["O", 0.2342, 0.5705, 0.1303], ["N", 0.3749, 0.8852, 0.5282], ["Ti", 0.777, 0.4543, 0.4649], ["N", 0.3496, 0.4559, 0.9197], ["N", 0.743, 0.9898, 0.234], ["O", 0.7663, 0.3705, 0.6128], ["O", 0.0346, 0.1801, 0.0509], ["B", 0.2796, 0.5558, 0.87], ["O", 0.9459, 0.4127, 0.4339], ["O", 0.9034, 0.8734, 0.0646], ["O", 0.5792, 0.4834, 0.7122], ["O", 0.5309, 0.2219, 0.654], ["Ti", 0.1593, 0.1676, 0.1769], ["O", 0.0039, 0.7303, 0.5344], ["O", 0.1684, 0.5805, 0.3919], ["Ti", 0.2552, 0.3148, 0.9286], ["O", 0.1685, 0.1803, 0.3511], ["O", 0.5046, 0.3911, 0.1736], ["O", 0.2638, 0.2405, 0.0772], ["O", 0.5785, 0.5777, 0.0322], ["O", 0.0303, 0.9497, 0.9006], ["N", 0.8473, 0.3546, 0.0744]]}, "structure_after_r2scan": {"lattice_angstrom": [[11.04, -0.057, -0.212], [-0.057, 11.433, 0.111], [-0.212, 0.111, 11.006]], "sites_fractional": [["O", 0.0951, 0.9922, 0.1327], ["Ti", 0.3685, 0.2102, 0.6921], ["O", 0.484, 0.0258, 0.3563], ["O", 0.6011, 0.4629, 0.4416], ["Ti", 0.7299, 0.6511, 0.0056], ["Ti", 0.323, 0.9378, 0.3748], ["O", 0.079, 0.3642, 0.2412], ["O", 0.0695, 0.5286, 0.6089], ["Ti", 0.9978, 0.7956, 0.9434], ["O", 0.4979, 0.7248, 0.7143], ["O", 0.2465, 0.6509, 0.9354], ["Ti", 0.6317, 0.6451, 0.7568], ["Ti", 0.2382, 0.961, 0.6227], ["O", 0.5899, 0.9825, 0.6044], ["O", 0.9603, 0.2065, 0.5466], ["O", 0.1001, 0.372, 0.9489], ["Ti", 0.3015, 0.2842, 0.4339], ["Ti", 0.9977, 0.9136, 0.4269], ["N", 0.6798, 0.7588, 0.8947], ["N", 0.3477, 0.1285, 0.5435], ["O", 0.7755, 0.1378, 0.7109], ["O", 0.2883, 0.0354, 0.2255], ["O", 0.3147, 0.4005, 0.3176], ["O", 0.2396, 0.5631, 0.7497], ["O", 0.817, 0.1399, 0.9874], ["Ti", 0.5863, 0.3495, 0.2983], ["Ti", 0.8178, 0.7502, 0.5242], ["O", 0.292, 0.8222, 0.27], ["N", 0.981, 0.5727, 0.2535], ["O", 0.9051, 0.6628, 0.0111], ["N", 0.1202, 0.7587, 0.071], ["O", 0.9312, 0.8139, 0.3146], ["O", 0.8567, 0.3475, 0.817], ["Ti", 0.9512, 0.2954, 0.9649], ["Ti", 0.568, 0.0226, 0.2023], ["Ti", 0.1856, 0.49, 0.2675], ["O", 0.5568, 0.8627, 0.1956], ["N", 0.1595, 0.3439, 0.4999], ["O", 0.1825, 0.82, 0.6764], ["O", 0.8305, 0.6031, 0.4558], ["Ti", 0.5013, 0.4389, 0.0125], ["O", 0.8958, 0.2487, 0.2952], ["Ti", 0.2329, 0.8994, 0.1291], ["O", 0.7574, 0.9179, 0.7707], ["O", 0.6962, 0.7991, 0.4216], ["N", 0.3712, 0.3713, 0.5992], ["O", 0.7618, 0.7036, 0.1716], ["O", 0.1504, 0.082, 0.6889], ["Ti", 0.5372, 0.3679, 0.5711], ["B", 0.6698, 0.8759, 0.8443], ["O", 0.7169, 0.1107, 0.472], ["Ti", 0.0171, 0.5777, 0.4476], ["Ti", 0.0355, 0.2626, 0.4096], ["Ti", 0.7966, 0.1192, 0.3324], ["N", 0.5039, 0.2649, 0.4219], ["O", 0.9511, 0.0487, 0.3643], ["Ti", 0.4725, 0.8806, 0.6723], ["Ti", 0.5128, 0.1137, 0.4974], ["O", 0.1634, 0.9484, 0.4528], ["Ti", 0.4405, 0.029, 0.9214], ["N", 0.5548, 0.0907, 0.0404], ["O", 0.7469, 0.4175, 0.2932], ["Ti", 0.7547, 0.0062, 0.6268], ["Ti", 0.9102, 0.4101, 0.222], ["O", 0.0047, 0.7082, 0.8008], ["N", 0.2037, 0.2828, 0.748], ["O", 0.8761, 0.9135, 0.5497], ["Ti", 0.6804, 0.2071, 0.0455], ["Ti", 0.7001, 0.4028, 0.8139], ["O", 0.7416, 0.6995, 0.6537], ["O", 0.7385, 0.5452, 0.8695], ["B", 0.1172, 0.1827, 0.7404], ["O", 0.3361, 0.9401, 0.0084], ["O", 0.0074, 0.1955, 0.7913], ["O", 0.6606, 0.2077, 0.2268], ["Ti", 0.9448, 0.7082, 0.176], ["Ti", 0.7064, 0.83, 0.2591], ["Ti", 0.9535, 0.0239, 0.0163], ["B", 0.1986, 0.6578, 0.0489], ["Ti", 0.8782, 0.2508, 0.6766], ["Ti", 0.2113, 0.4176, 0.6422], ["O", 0.3773, 0.1736, 0.8645], ["O", 0.3634, 0.9754, 0.7484], ["N", 0.6151, 0.3317, 0.9415], ["O", 0.5623, 0.9342, 0.8497], ["Ti", 0.1043, 0.6802, 0.686], ["O", 0.227, 0.5746, 0.1337], ["N", 0.3761, 0.8856, 0.5337], ["Ti", 0.7752, 0.4543, 0.4591], ["N", 0.3451, 0.4527, 0.9195], ["N", 0.7343, 0.9933, 0.2371], ["O", 0.7568, 0.3616, 0.6017], ["O", 0.0286, 0.1755, 0.0657], ["B", 0.2802, 0.5552, 0.8702], ["O", 0.9423, 0.4187, 0.4335], ["O", 0.8985, 0.8786, 0.0598], ["O", 0.5873, 0.4835, 0.7069], ["O", 0.5383, 0.2237, 0.6592], ["Ti", 0.1681, 0.1489, 0.1746], ["O", 0.0044, 0.7276, 0.5328], ["O", 0.1724, 0.583, 0.4007], ["Ti", 0.2481, 0.314, 0.9293], ["O", 0.1744, 0.1873, 0.3445], ["O", 0.4941, 0.3808, 0.1664], ["O", 0.265, 0.2296, 0.0766], ["O", 0.5769, 0.5725, 0.0311], ["O", 0.0218, 0.9529, 0.8938], ["N", 0.8605, 0.3747, 0.0687]]}, "run_times": ["r²SCAN and HSE06 on the channel's crystal in our DFT code (4 atoms): 11 s on 16 vCPUs (Intel Xeon).", "melt, quench and vibrations of the glass with PET-MAD, 6 runs (108 atoms): 2,023 to 2,277 s each on 4 vCPUs (AMD EPYC).", "r²SCAN relaxation of the glass in our DFT code, 6 runs (108 atoms): 264 to 528 s each on 16 vCPUs (Intel Xeon).", "levels of the glass in our DFT code, once with HSE06 and twice with dielectric-dependent PBE0, 6 runs (108 atoms): 403 to 720 s each on 16 vCPUs (Intel Xeon).", "melt and quench of the insulator on the channel with PET-MAD, 10 runs (290 atoms): 807 to 1,918 s each on 16 vCPUs (AMD EPYC, Intel Xeon).", "r²SCAN relaxation of the stack in our DFT code, 10 runs (380 atoms): 521 to 1,030 s each on 16 vCPUs (Intel Xeon)."]}